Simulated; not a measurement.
{"formula": "K3Sn(HF2)F6", "space_group": "C2/c", "property": "orbital make-up of the electronic states", "method": {"name": "r²SCAN, with Löwdin's projections of the states", "program": "our DFT code", "known_error": "In our tests on 61 crystals, our DFT code and VASP agreed within 0.05 eV on a centre and 1 point on a share nine times in ten, but another choice of orbitals often changes a share by 10 to 60% of itself, and typically moves a centre by 0.1 eV, or by 0.3 for an early metal's d and 0.7 for a metal's p."}, "notes": ["Our DFT code projects the states on free atoms' orbitals, made orthogonal by Löwdin's method, and our own script averages over energy, so counts and shares are approximate.", "A shell's centre is the mean energy of the middle 80% of its filled states, over all its element's atoms, and its marks are the means around their 10% and 90% points. Its count includes its share of the bonds, so a formally empty shell has one too.", "What a shell has below the lowest energy that is counted, as in the 2s bands of N, O and F, is left out, so its count can be short.", "Energies are from the valence-band top, and states are counted down to −12 eV, or −17 for K 3p and Sn 5s. A shell may have gaps between its marks, so its centre is a mean and needn't be a level. Weight in a distant band can pull a mark far out, and the centre too.", "The shares of the highest filled and the lowest empty state are means over any states that are degenerate with them. Those within 0.3 eV can differ, since a flatter band nearby can outweigh that state.", "These states are calculated without spin–orbit coupling, which would split Sn 5p.", "The remaining notes are on the crystal's structure and ground state.", "The gap of a halide in r²SCAN is typically 25 to 35% too narrow, by our tests."], "caution": "Some of these results are doubtful; see the notes after them.", "values": {"filled_shells": {"K 3p": {"electrons_per_atom": 6.0, "centre_eV": -8.96, "lower_mark_eV": -9.2, "upper_mark_eV": -8.8}, "Sn 5s": {"electrons_per_atom": 0.5, "centre_eV": -5.07, "lower_mark_eV": -5.1, "upper_mark_eV": -5.0}, "Sn 5p": {"electrons_per_atom": 0.7, "centre_eV": -2.81, "lower_mark_eV": -3.0, "upper_mark_eV": -2.1}, "H 1s": {"electrons_per_atom": 0.3, "centre_eV": -4.5, "lower_mark_eV": -4.5, "upper_mark_eV": -4.5}, "F 2p": {"electrons_per_atom": 5.7, "centre_eV": -1.12, "lower_mark_eV": -3.3, "upper_mark_eV": -0.3}}, "shares_within_0.3_eV_of_the_valence_band_top_percent": {"F 2p": 99, "the rest": 1}, "shares_within_0.3_eV_of_the_conduction_band_bottom_percent": {"Sn 5s": 32, "F 2p": 19, "the rest": 50}, "shares_of_the_highest_filled_state_percent": {"F 2p": 99, "the rest": 1}, "shares_of_the_lowest_empty_state_percent": {"Sn 5s": 28, "F 2p": 16, "the rest": 56}}, "structure": {"cell": {"a": 8.911, "b": 13.764, "c": 6.835, "beta": 86.55}, "sites": [["K", "4e", 0, 0.1502, 0.25], ["K", "8f", 0.2196, 0.3988, 0.2865], ["Sn", "4e", 0, 0.6798, 0.25], ["H", "4a", 0, 0, 0], ["F", "4e", 0, 0.5369, 0.25], ["F", "4e", 0, 0.8231, 0.25], ["F", "8f", 0.0365, 0.3179, 0.0335], ["F", "8f", 0.1249, 0.0149, 0.0046], ["F", "8f", 0.2181, 0.3168, 0.6794]], "relaxed_in": "r²SCAN", "starting_structure": "a measured one from the Crystallography Open Database"}, "ground_state": {"method": "r²SCAN", "program": "our DFT code", "energy_above_hull_meV_per_atom": 0, "magnetic_order": "none"}, "notes_on_the_results": {"notes": ["The highest energy at which K 3p holds most of the states is −8.80 eV, and the next band begins 3.65 eV above that.", "The rest of the states lies in shells that aren't named, such as most elements' outer s, or in no orbital, as between the atoms. At the conduction-band bottom it is so large that the named shells are a poor description. Most metals' empty p shells aren't projected on, so their neighbours' counts and shares take in part of that weight."]}, "run_times": {"this_property": ["Our DFT code, r²SCAN single point with density of states (26 atoms, 4×4×4 k-mesh, 8×8×8 k-mesh for the density of states): 65 s on 16 vCPUs (AMD EPYC)."]}}